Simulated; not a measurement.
{"formula": "K2SeBr6", "space_group": "P4/mnc", "property": "point defect", "of": {"defect": "Pm on K's site"}, "method": {"name": "r²SCAN+rVV10 supercell at one k-point, searched from several starting structures in PBEsol, corrected for its size, and set against HSE06's band edges, with the 4f electrons of Pm held in the core, as many as Pm³⁺ has", "program": "VASP 6.6.1, with our DFT code for the band edges and the permittivity, and pydefect 0.10.1 for the correction", "known_error": "This sort of defect wasn't checked systematically, but donors' levels deeper than 0.1 eV were 0.4 eV from measured ones on average, and anion vacancies' 0.6 eV; any level at which the 4f shell of Pm gains or loses an electron is missing, and so is any charge that needs one; formation energies were 0.5 eV off for Schottky and Frenkel pairs, nearly all in halides, and a like calculation of neutral oxygen vacancies was 0.8 eV off."}, "notes": ["Charges from +2 to 0 were calculated, in a supercell of 54 atoms whose images lie 10.1 Å apart. There, at one mean-value k-point, away from Γ, VASP relaxed eleven defect structures with PBEsol, and then, with r²SCAN+rVV10, the best at each charge that the defect held. A relaxation stops, often at its first step in the second functional, once it is predicted to gain under 4 meV more in the first or 8 meV in the second, and that gain is counted. One that runs out of steps may have up to 50 meV left. The size correction (after Kumagai and Oba) uses a static permittivity of 7.9 to 10.6 by axis.", "Only the nearest neighbours are listed, so longer bonds may be left out.", "The remaining notes are on the crystal's structure and ground state.", "The gap of a halide in r²SCAN+rVV10 is typically 25 to 35% too narrow, by our tests."], "caution": "Some of these results are doubtful; see the notes after them.", "structure": {"cell": {"a": 7.163, "c": 10.763}, "sites": [["K", "4d", 0, 0.5, 0.25], ["Se", "2a", 0, 0, 0], ["Br", "4e", 0, 0, 0.2403], ["Br", "8h", 0.2053, 0.2957, 0]], "relaxed_in": "r²SCAN+rVV10", "starting_structure": "a calculated one from the Materials Cloud three-dimensional crystals database, as copied in the data set Massive Atomic Diversity"}, "values": {"stable_charges": null, "transition_levels": null, "formation_energy_with_fermi_level_at_valence_band_top_eV": null, "formation_energy_with_fermi_level_in_mid_gap_eV": null}, "ground_state": {"method": "r²SCAN+rVV10", "program": "our DFT code", "energy_above_hull_meV_per_atom": 0, "magnetic_order": "none"}, "notes_on_the_results": {"notes": ["The band edges are HSE06's, by our DFT code, 2.5 eV apart. Aligned by the mean electrostatic potential, HSE06's valence-band top lies 0.24 eV below r²SCAN+rVV10's, and its conduction-band bottom 0.23 eV above r²SCAN+rVV10's, whose gap is 2.01 eV with the supercell's settings. Unless it is said below, a deep level stays put while those edges move, so its depth changes by that edge's shift.", "The defect's levels aren't settled, since at a charge of 0 the whole cell rearranged. Started from the same rearrangement, the perfect supercell gains nothing that matters in PBEsol, so the rearrangement is the defect's own, and reaches too far for this cell.", "The study goes on without counting those runs of the defect, so none of the numbers below is settled. That leaves no calculated state at a charge of 0, though one there may be stable. It may lie far lower, so any formation energy below may be far too high, and any charge beyond those that were calculated is a guess. As the Fermi level rises through the gap, the defect's charge goes from +2 to +1, then 0. (+2/+1) lies 1.39 eV above the valence-band top and 1.09 eV below the conduction-band bottom: its electron traps itself on and around one Se (one with 6 Br neighbours). That comes from the closed shell's own orbital, counted from the band edge, which avoids the self-interaction that spreads such a carrier. This level moves with that edge, so HSE06's shift is no part of its depth. (+1/0) isn't settled: at a charge of 0, a state that holds its electron may be missing. It isn't known whether the defect can turn negative.", "At a charge of +2, it has 8 Br at 3.02 to 3.12 Å, where K had 12 Br at 3.40 to 4.02 Å (of which 4 Br are now 4.76 to 5.02 Å away), and lies 1.1 Å off the site. At a charge of +1 the defect has the trapped electron. 40% of its orbital is on one Se, with 40% in all on two Br nearby. The Se's 6 bonds to Br, of 2.46 to 2.78 Å, change by between −0.02 and +0.34 Å.", "Formation energy, not settled: 1.81 eV with the Fermi level in mid-gap (−0.66 eV at the valence-band top and 3.12 eV or less at the conduction-band bottom), with chemical potentials, counted from the elements at 0 K, of −8.18 eV for Pm and −3.66 eV for K, in equilibrium with elemental Se, solid KBr from the Materials Project and solid K₂PmBr₅ (structure by analogy). By these energies the crystal can't form from Br₂ at 1000 K and 1 bar (−1.08 eV for Br), so the growth that needs the least of that gas is taken, whether or not it is the best. Where the energy is below zero, the defect would form until it had moved the Fermi level.", "At a charge of +1 the defect can capture a hole from the valence-band top, which frees 1.39 eV. Its luminescence isn't settled, since its levels aren't, so these numbers are only for information. The atoms then move, by 7.6 amu^½ Å in mass-weighted distance, and give 0.85 eV to phonons, so the emission peaks at 0.54 eV. Of that relaxation, 0.17 eV is the correction for the cell's size, mostly for the ions' polarisation beyond it. The motion and its forces are only those within the cell. By the forces that set off that motion, the phonons' mean energy is 15 meV, and so the Huang–Rhys factor is 58. That makes the band 0.26 eV wide at half its height in the cold, and 0.50 eV at 300 K. The two states' parabolas cross 0.09 eV up, which is the classical barrier to capture without light. Any error in HSE06's gap passes into these energies.", "At a charge of +1 and 0 at least one starting structure didn't settle, or rearranged the whole cell, and is left out. The 4f electrons of Pm are held in the core, so any band edge, level or trapping that they would bring is left out.", "These further numbers aren't settled. A state at a charge of 0 isn't counted, since the whole cell rearranged. If it is counted, then by r²SCAN+rVV10's own states, at +2, +1 and 0, without the trapped one, (+1/0) lies 0.77 eV below the conduction-band bottom.", "Another form of this crystal is 2 meV per atom lower, so this one may be unstable to a distortion that this supercell can't hold."]}, "run_times": {"this_property": ["Our DFT code, r²SCAN single point, 2 runs (18 atoms): 12 s (36 k-points) and 15 s (72 k-points) on 4 vCPUs (AMD EPYC).", "Our DFT code, r²SCAN single point with band energies (18 atoms, 36 k-points, bands at 30 k-points): 11 s on 16 vCPUs (AMD EPYC).", "Our DFT code, r²SCAN single point with band energies (18 atoms, 36 k-points, bands at 13 k-points): 17 s on 4 vCPUs (AMD EPYC).", "Our DFT code, HSE06 single point (18 atoms, 32 k-points): 50 s on 32 vCPUs (Intel Xeon).", "Our DFT code, r²SCAN single point with band energies (18 atoms, 32 k-points, bands at 4 k-points): 13 s on 4 vCPUs (Intel Xeon).", "Our DFT code, r²SCAN DFPT Γ-point phonons, permittivity and Born charges with their ground state (18 atoms, 36 k-points, further k-points of its own for the field's response): 88 s on 16 vCPUs (Intel Xeon).", "pydefect, finite-size charge corrections, 13 runs: 2 to 3 s each on 4 vCPUs (AMD EPYC), summing to 27 s.", "Its runs, timed or not, include those on the perfect crystal, and any on an element, but not those behind its hull of competing phases."]}}